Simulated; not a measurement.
{"formula": "La2S3", "space_group": "Pnma", "property": "sound speeds, the Debye temperature, and rough estimates of the thermal conductivity", "method": {"name": "Christoffel's equation for sound, starting from the crystal as relaxed in r²SCAN", "program": "dft", "run_in": "r²SCAN", "by_quantity": ["Debye temperature, longitudinal speed of sound, transverse speed of sound: r²SCAN, from the elastic constants"], "in_general": "The elastic constants, from strained cells in the ground state's own method, give the speeds and the Debye temperature. Cahill's model gives the conductivity of a glass, and Slack's formula a rough one for the crystal, with no scattering calculated and the anharmonicity guessed from Poisson's ratio. In our test on 51 measured crystals, with r²SCAN's elastic constants, Slack's was typically off by a factor of 2.6, either way. The ground state's own program gives the stresses. Our own scripts fit the elastic constants to them, and apply the published formulas."}, "structure": {"cell": {"a": 7.628, "b": 4.163, "c": 15.918}, "sites": [["La", "4c", 0.1461, 0.25, 0.2046], ["La", "4c", 0.2643, 0.25, 0.9559], ["S", "4c", 0.0117, 0.25, 0.3907], ["S", "4c", 0.1463, 0.25, 0.7804], ["S", "4c", 0.3715, 0.25, 0.5672]], "relaxed_in": "r²SCAN", "starting_structure": "a measured one from the Crystallography Open Database"}, "values": {"longitudinal_sound_speed_of_a_polycrystal_in_km/s": 4.94, "shear_sound_speed_of_a_polycrystal_in_km/s": 2.65, "Debye_mean_of_the_sound_speeds_in_km/s": 2.96, "highest_sound_speed_in_any_direction_in_km/s": 5.32, "lowest_sound_speed_in_any_direction_in_km/s": 2.32, "acoustic_impedance_of_a_polycrystal_in_MRayl": 24.3, "Debye_temperature_from_the_elastic_constants_in_K": 300, "least_lattice_thermal_conductivity_at_300_K_by_Cahill's_model_in_W/(m_K)": 0.62, "lattice_thermal_conductivity_at_300_K_by_Slack's_formula_in_W/(m_K)": 2.7}, "notes_on_the_results": {"notes": ["Sound, from the elastic constants by the DFT code's r²SCAN: in a polycrystal 4.94 km/s lengthwise and 2.65 in shear, from a bulk modulus of 73.8 GPa, a shear modulus of 34.6 GPa and a density of 4.91 g/cm³. Its acoustic impedance is 24.3 MRayl.", "The three waves' speeds in km/s are 4.53, 2.84 and 2.71 along a; 5.32, 2.84 and 2.66 along b; 4.78, 2.71 and 2.66 along c. Over all directions they range from 2.32 to 5.32.", "Debye temperature: 300 K, from a mean speed of 2.96 km/s, which is over the single crystal's directions and weights the slowest waves most.", "Cahill's model gives 0.62 W/(m K) at 300 K for the conductivity that its lattice would have as a glass, which is roughly the least that it could have.", "Slack's formula gives 2.7 W/(m K) at 300 K, for 20 atoms in the primitive cell and a Grüneisen parameter of 1.75, which is only guessed from Poisson's ratio, 0.30. No scattering of phonons was calculated."]}, "run_times": {"this_calculation": ["r²SCAN relaxation in a fixed cell for the elastic constants, 7 runs (20 atoms, 48 k-points): from 14 s (3 steps) to 53 s (4 steps) on 16 vCPUs, summing to 2.9 min."]}}